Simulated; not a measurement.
{"property": "XPS core-level shifts at a defect", "host": "cuprite Cu₂O", "formula": "Cu2O", "space_group": "Pn-3m", "defect": "a vacancy of Cu next to an interstitial H", "symbol": "v_Cu–H_i(0)", "charge": 0, "series": ["Core-level shifts of the host's atoms around an interstitial guest next to a vacancy of Cu in cuprite Cu₂O"], "method": "Every value is calculated by DFT, and not measured, in the plane-wave PAW program VASP 6.6.1. The cell has 120 sites, on a lattice from r²SCAN in our DFT code, with one mean-value k-point, a cutoff of 410 eV, a finer grid for the density than usual and the PAW files Cu, H and O. The start is the lowest state of this charge in an earlier search of many sites, shapes and spins, in r²SCAN and HSE06. Its relaxation is in the meta-GGA r²SCAN, as a closed shell. That state's bonds, charges and core levels are used to choose at most three atoms, within 5.5 Å of the defect. On that structure, r²SCAN, the screened hybrid HSE06 and the GGA PBEsol give each one's binding energy as the difference of two total energies (ΔSCF), without and with a whole core hole. Its electron leaves the cell, the valence electrons relax, and the atoms and the other core electrons are held. The hole has no spin, and there is no spin–orbit coupling. Such an energy holds a constant of the PAW file, so only its shift is given, from a reference in the same supercell. Our own code aligns each cell with the perfect one by its far atoms' core levels, and takes out the potential of a charged defect's images, as Kumagai and Oba's point charges (Phys. Rev. B 89, 195205) in the crystal's calculated static permittivity. Bader charges are from critic2, with the smooth valence density summed in the whole density's basins, so they can differ from all-electron ones. The warm-ups start from neutral atoms' density, which in a charged cell draws a harmless warning from VASP's mixer (BRMIX).", "definitions": "A positive shift is to a higher binding energy. It's that between two peaks of one sample, with one Fermi level, in the limit of few defects. A defect that moves the Fermi level also moves all the peaks together, which isn't counted. A charged defect's own potential is counted, with no screening by free carriers or by a nearby defect of the other sign. The initial-state part is from the Kohn–Sham core level in the ground state, and the screening part is the rest, which is negative where the electrons screen the hole better than at the reference. The final state is the one that an SCF with a closed shell reached, and there are no satellites, widths or intensities. Few atoms lie beside a dilute defect, so a shift doesn't show that its peak could be seen. A small v is a vacancy.", "lab_check": "This method missed its lab check, whose mark was a mean miss of 25%. On 36 shifts of a host's atom with one or two known bonds changed, r²SCAN's mean miss was 0.63 eV, or 56% of the measured shifts' mean size (59% in HSE06 and 52% in PBEsol). Of the 34 that were measured at 0.3 eV or more, it gave 33 the right sign and 1 almost no shift, but it gave the smaller shift of Si–H in silicon the wrong sign. All are lines of O, C, Si, Ge or As, so no metal's line was checked, and none was measured at a lone defect in a bulk crystal. They are of the same bond at a surface, at an interface or in a film, where its strain, screening and charge differ. Our shift was too large in 13 of the 14 where our defect was charged (mostly O–H), and too small in 15 of the 22 where it was neutral. On 6 shifts between two forms of a guest, mostly in heavily doped or implanted samples, r²SCAN's mean miss was 2.55 eV (89%), with every sign right. Most of that miss is from two shifts in SiO₂ between forms of opposite charge, which it made about 2.5 times too large.", "known_error": "In our tests in r²SCAN, a cell about twice as large moved 35 shifts at 16 charged defects by a mean 0.02 eV (1.5% of their mean size) and at most 0.08, and 12 shifts at 6 neutral ones by a mean 0.04 eV (6%) and at most 0.15, at a deep defect in silicon. A cutoff of 600 eV with harder PAW files for the light elements moved 20 shifts by a mean 0.01 eV (0.7%). Like atoms' core levels in the perfect cells differ by up to 0.04 eV, and mostly by under 0.01, so a shift of under 0.1 eV means little. Searching 61 defects again, with three times the random moves, found a lower state at 7 of their 183 stable charges (4%).", "notes": ["H has no core level."], "lines": [{"line": "O 1s", "atom": "O2", "which": "an O that is bonded to H, and is on or near a site of its own, 1.0 Å from the nearest part of the defect", "neighbours_in_r²SCAN": "1 H at 1.04 Å and 3 Cu at 1.89 Å", "Bader_charge_in_r²SCAN_e": -1.22, "against": "the line of O in the perfect crystal", "shift_eV": {"r²SCAN": 0.95, "HSE06": 1.0, "PBEsol": 0.81}, "agreement_between_methods": "The three methods agree on the sign. They span 0.19 eV, or 21% of their mean size.", "parts_in_r²SCAN_eV": {"initial_state": 0.46, "screening": 0.49}, "alignment_and_images_included_in_r²SCAN_eV": -0.08, "reference_sites_in_r²SCAN": [{"neighbours": "4 Cu at 1.84 Å", "Bader_charge_e": -1.1}]}, {"line": "O 1s", "atom": "O3", "which": "of the O at and around the defect, the one with the largest initial-state shift, which is on or near a site of its own, 1.3 Å from the nearest part of the defect", "neighbours_in_r²SCAN": "3 Cu at 1.85 Å", "Bader_charge_in_r²SCAN_e": -1.11, "against": "the line of O in the perfect crystal", "shift_eV": {"r²SCAN": -0.7, "HSE06": -0.75, "PBEsol": -0.69}, "agreement_between_methods": "The three methods agree on the sign. They span 0.06 eV, or 8% of their mean size.", "parts_in_r²SCAN_eV": {"initial_state": -0.62, "screening": -0.08}, "alignment_and_images_included_in_r²SCAN_eV": -0.08, "reference_sites_in_r²SCAN": [{"neighbours": "4 Cu at 1.84 Å", "Bader_charge_e": -1.1}]}], "structure_in_r²SCAN": {"shape": "One H lies on a 2-fold site of Cu, with 1 O at 1.04 Å.", "largest_force_eV_per_Å": 0.03, "triplet_above_the_closed_shell_at_this_structure_and_k_point_eV": 1.0, "nearest_and_most_shifted_atoms": {"columns": "atom, x, y and z (Å from the defect's middle), Bader charge (e), and initial-state shift (eV; Cu 2p and O 1s) from its own site in the perfect crystal, or for one of the defect's own atoms from its reference", "rows": ["H1 -0.082 0.081 -0.084 +0.68 –", "O2 -0.680 0.679 -0.683 -1.22 +0.46", "O3 0.805 -0.808 0.807 -1.11 -0.62", "Cu4 -1.856 -0.219 -1.855 +0.55 +0.02", "Cu5 -1.851 1.859 0.209 +0.55 +0.02", "Cu6 0.213 1.851 -1.863 +0.55 +0.04", "Cu7 1.985 0.004 1.983 +0.54 -0.08", "Cu8 0.004 -1.986 1.993 +0.54 -0.06", "Cu9 1.990 -1.997 0.018 +0.53 -0.08", "Cu10 2.269 -0.077 -2.087 +0.56 -0.02", "Cu11 -2.095 -0.070 2.265 +0.56 -0.01", "Cu12 0.075 -2.275 -2.095 +0.56 -0.02", "Cu13 2.280 2.100 0.083 +0.56 -0.02", "Cu14 -2.104 -2.274 0.077 +0.56 -0.03", "Cu15 0.080 2.108 2.275 +0.56 -0.02", "O16 1.169 -1.170 -3.092 -1.10 +0.01", "Cu17 0.097 -0.096 -4.138 +0.55 +0.08", "Cu18 -4.142 -0.090 0.092 +0.55 +0.08", "Cu19 0.106 4.141 0.108 +0.55 +0.07"]}, "primitive_cell_Å": ["4.2470 0.0000 0.0000", "0.0000 4.2470 0.0000", "0.0000 0.0000 4.2470"], "supercell_matrix": [[-2, 1, 2], [2, -2, 1], [2, 1, 2]], "nearest_image_Å": 12.7}, "run_times": ["r²SCAN relaxation in VASP, with core levels and a triplet's single point (120 atoms): 3,846 s on 16 vCPUs (AMD EPYC).", "r²SCAN relaxation of the perfect cell in VASP, with core levels (120 atoms): 454 s on 16 vCPUs (AMD EPYC).", "r²SCAN single point in VASP, and its Bader charges in critic2, 2 runs (120 atoms): 458 to 484 s each on 16 vCPUs (Intel Xeon).", "r²SCAN single points without a core hole and with each, in VASP, from a semilocal warm-up, 2 runs (120 atoms): 741 to 941 s each on 16 vCPUs (AMD EPYC).", "HSE06 single point without a core hole, in VASP, from a semilocal warm-up, 2 runs (120 atoms): 1,940 to 2,066 s each on 16 vCPUs (AMD EPYC).", "HSE06 single point with a core hole, in VASP, from a semilocal warm-up, 3 runs (120 atoms): 1,105 to 2,122 s each on 16 vCPUs (AMD EPYC, Intel Xeon).", "PBEsol single points without a core hole and with each, in VASP, from a semilocal warm-up, 2 runs (120 atoms): 351 to 445 s each on 16 vCPUs (AMD EPYC).", "PBEsol single point without a core hole, in VASP, from a semilocal warm-up (120 atoms): 175 s on 16 vCPUs (AMD EPYC)."]}